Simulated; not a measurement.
{"formula": "YAlSe3", "space_group": "Pm", "property": "effective masses", "method": {"name": "r²SCAN+rVV10 without spin–orbit coupling or phonons, as the bare bands' conductivity masses, averaged over each edge's carriers at 300 K", "program": "The DFT code and BoltzTraP2 26.3.1", "known_error": "In our tests against HSE06 with spin–orbit coupling, r²SCAN's mean masses were 8% off for the electrons of 12 semiconductors and 13% off for the holes of nine, which were mostly too light."}, "notes": ["A carrier's mass is the harmonic mean over directions.", "The distance to the next band is the least at one k-point, among the states within 0.1 eV of the edge.", "Values are capped at 50 mₑ. A heavier mass is only rough, and the interpolation's noise can make it far too light.", "Coordinates of k are in the reciprocal axes of the conventional cell.", "The remaining notes are on the crystal's structure and ground state.", "The gap in r²SCAN+rVV10 is typically 20 to 30% too narrow, by our tests."], "caution": "The crystal's structure or ground state is in some doubt; see the notes after the results.", "structure": {"cell": {"a": 8.766, "b": 3.881, "c": 10.061, "beta": 115.1}, "sites": [["Y", "1a", 0, 0, 0], ["Y", "1a", 0.1222, 0, 0.6799], ["Al", "1b", 0.188, 0.5, 0.4057], ["Al", "1b", 0.6724, 0.5, 0.7602], ["Se", "1a", 0.2527, 0, 0.2954], ["Se", "1a", 0.7655, 0, 0.6714], ["Se", "1b", 0.1715, 0.5, 0.9094], ["Se", "1b", 0.3729, 0.5, 0.6656], ["Se", "1b", 0.7789, 0.5, 0.0187], ["Se", "1b", 0.9486, 0.5, 0.4546]], "relaxed_in": "r²SCAN+rVV10", "starting_structure": "a calculated one from the Alexandria database"}, "values": {"electron_mass_mₑ": 0.71, "electron_masses_by_direction_mₑ": {"along b": 0.28, "at 13° from a": 2.1, "at 13° from the normal to the ab plane": 6.3}, "electron_density_of_states_mass_mₑ": 1.3, "effective_density_of_conduction_states_at_300_K_per_cm3": 3.9e+19, "conduction_bottom_at": "zone-boundary point k = (0.5, 0, 0)", "distance_to_the_next_conduction_band_eV": 0.69, "hole_mass_mₑ": 0.72, "hole_masses_by_direction_mₑ": {"along b": 0.25, "at 2° from c": 9.7, "at 2° from the normal to the bc plane": "over 50"}, "hole_density_of_states_mass_mₑ": 2.9, "effective_density_of_valence_states_at_300_K_per_cm3": 1.2e+20, "valence_top_at": "zone-boundary point k = (0.5, 0, −0.5)", "distance_to_the_next_valence_band_eV": 0.2}, "ground_state": {"method": "r²SCAN+rVV10", "program": "dft", "energy_above_hull_meV_per_atom": 64, "magnetic_order": "none"}, "notes_on_the_results": {"notes": ["Holes, whose edge lies at the zone-boundary point k = (0.5, 0, −0.5): 0.25 mₑ along b, 9.69 at 2° from c and 190 at 2° from the normal to the bc plane, with a harmonic mean of 0.72. Their density-of-states mass, with all bands and valleys, is 2.92 mₑ. At the edge's own wavevector, the next band lies 0.42 eV lower. Among the states within 0.1 eV of the edge, that vertical distance falls to about 0.20 eV.", "The remaining notes are on the crystal's structure and ground state.", "Another structure of this formula, one from Alexandria in space group Pm too but with its atoms arranged differently, lies 39 meV per atom below the crystal."]}, "run_times": {"this_property": ["r²SCAN+rVV10 single point with band energies, 6 runs (10 atoms, 32 k-points): from 11 s (bands at 52 k-points) to 21 s (bands at 320 k-points) on 16 vCPUs (AMD EPYC), summing to 95 s.", "BoltzTraP2, band interpolation and Boltzmann transport (10 atoms, 4 bands, 730 irreducible k-points): 43 s on 4 vCPUs (AMD EPYC).", "Together these used 28 vCPU-minutes."]}}